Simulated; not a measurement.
{"series": "Ions by the loss of Cl from InClX2, in the gas", "what_changes": "the ligand X", "about": "These values are gathered from the members' own records, and the series may have further members that aren't given here. A pair of members is compared in the methods that have both. The methods disagree on it if two put it in opposite orders, each by more than any stated margin, and it's otherwise too close to tell if one is within that margin. Signs are counted likewise. A percentage is null where the mean size is within the margin. Agreement between methods doesn't show that they're right.", "quantities": [{"quantity": "the threshold at 0 K of dissociative attachment, with the electron on what is lost, in eV", "methods_and_checks": ["A threshold is the least energy that an electron has to bring for the parts at rest, with no barrier or resonance calculated, and a negative one means that the step gives out energy. Single points in PySCF, in a triple-zeta basis with diffuse functions (quadruple zeta for CCSD(T)), on ωB97X-D3(BJ) structures, with a shared spin–orbit shift and, unless the value is vertical, zero-point energy. A member may never have been made. Each ion has the lowest form that any start reached. Other isomers weren't searched for, and may lie lower. Thresholds of attachment aren't checked against measurements."], "members": [{"member": "e⁻ + InH2Cl → InH2 + Cl⁻ (X = H)", "ωB97M-V": 0.64, "PBE0-D3(BJ)": 0.63, "r²SCAN-D4": 0.6, "B2GP-PLYP-D3(BJ)": 0.66, "CCSD(T)": 0.67}, {"member": "e⁻ + InMe2Cl → InMe2 + Cl⁻ (X = Me)", "ωB97M-V": 0.77, "PBE0-D3(BJ)": 0.76, "r²SCAN-D4": 0.72, "B2GP-PLYP-D3(BJ)": 0.79, "CCSD(T)": 0.8}, {"member": "e⁻ + InEt2Cl → InEt2 + Cl⁻ (X = Et)", "ωB97M-V": 0.8, "PBE0-D3(BJ)": 0.78, "r²SCAN-D4": 0.74, "B2GP-PLYP-D3(BJ)": 0.81, "CCSD(T)": 0.82}, {"member": "e⁻ + InF2Cl → InF2 + Cl⁻ (X = F)", "ωB97M-V": 0.03, "PBE0-D3(BJ)": 0.0, "r²SCAN-D4": -0.04, "B2GP-PLYP-D3(BJ)": 0.03, "CCSD(T)": 0.1}, {"member": "e⁻ + InClBr2 → InBr2 + Cl⁻ (X = Br)", "ωB97M-V": 0.08, "PBE0-D3(BJ)": 0.04, "r²SCAN-D4": 0.0, "B2GP-PLYP-D3(BJ)": 0.05, "CCSD(T)": 0.12}, {"member": "e⁻ + InClI2 → InI2 + Cl⁻ (X = I)", "ωB97M-V": 0.05, "PBE0-D3(BJ)": 0.01, "r²SCAN-D4": -0.02, "B2GP-PLYP-D3(BJ)": 0.02, "CCSD(T)": 0.09}, {"member": "e⁻ + InCl(NH2)2 → In(NH2)2 + Cl⁻ (X = NH2, amido)", "ωB97M-V": 0.5, "PBE0-D3(BJ)": 0.46, "r²SCAN-D4": 0.38, "B2GP-PLYP-D3(BJ)": 0.49, "CCSD(T)": 0.53}, {"member": "e⁻ + InCl(NMe2)2 → In(NMe2)2 + Cl⁻ (X = NMe2, dimethylamido)", "ωB97M-V": 0.5, "PBE0-D3(BJ)": 0.41, "r²SCAN-D4": 0.25, "B2GP-PLYP-D3(BJ)": 0.47}, {"member": "e⁻ + InCl(OH)2 → In(OH)2 + Cl⁻ (X = OH, hydroxo)", "ωB97M-V": 0.2, "PBE0-D3(BJ)": 0.17, "r²SCAN-D4": 0.1, "B2GP-PLYP-D3(BJ)": 0.2, "CCSD(T)": 0.26}], "agreement": {"margin": 0.05, "all methods": {"on_each_member's_sign": {"agree": 6, "disagree": 0, "too_close_to_tell": 3}, "on_each_pair's_order": {"agree": 31, "disagree": 0, "too_close_to_tell": 5}}, "PBE0-D3(BJ) against ωB97M-V": {"on_each_member's_sign": {"agree": 6, "disagree": 0, "too_close_to_tell": 3}, "on_each_pair's_order": {"agree": 31, "disagree": 0, "too_close_to_tell": 5}, "mean_difference": -0.0344, "mean_absolute_difference_as_percent_of_the_mean_size": 8.7, "mean_absolute_difference_in_changes_between_members_as_percent_of_their_mean_size": 6.9}, "r²SCAN-D4 against ωB97M-V": {"on_each_member's_sign": {"agree": 6, "disagree": 0, "too_close_to_tell": 3}, "on_each_pair's_order": {"agree": 31, "disagree": 0, "too_close_to_tell": 5}, "mean_difference": -0.0933, "mean_absolute_difference_as_percent_of_the_mean_size": 23.5, "mean_absolute_difference_in_changes_between_members_as_percent_of_their_mean_size": 17.1}, "B2GP-PLYP-D3(BJ) against ωB97M-V": {"on_each_member's_sign": {"agree": 6, "disagree": 0, "too_close_to_tell": 3}, "on_each_pair's_order": {"agree": 31, "disagree": 0, "too_close_to_tell": 5}, "mean_difference": -0.00556, "mean_absolute_difference_as_percent_of_the_mean_size": 4.2, "mean_absolute_difference_in_changes_between_members_as_percent_of_their_mean_size": 6.6}, "CCSD(T) against ωB97M-V": {"on_each_member's_sign": {"agree": 6, "disagree": 0, "too_close_to_tell": 2}, "on_each_pair's_order": {"agree": 24, "disagree": 0, "too_close_to_tell": 4}, "mean_difference": 0.04, "mean_absolute_difference_as_percent_of_the_mean_size": 10.4, "mean_absolute_difference_in_changes_between_members_as_percent_of_their_mean_size": 4.9}}}, {"quantity": "the threshold at 0 K of dissociative ionisation, in eV", "methods_and_checks": ["A threshold is the least energy that an electron has to bring for the parts at rest, with no barrier or resonance calculated, and a negative one means that the step gives out energy. Single points in PySCF, in a triple-zeta basis with diffuse functions (quadruple zeta for CCSD(T)), on ωB97X-D3(BJ) structures, with a shared spin–orbit shift and, unless the value is vertical, zero-point energy. A member may never have been made. Each ion has the lowest form that any start reached. Other isomers weren't searched for, and may lie lower. The check that follows covers only the members that are marked as within it. On 16 measured thresholds of dissociative ionisation (of halomethanes, three hydrides and three carbonyls), ωB97M-V is off by a mean of 0.25 eV (2.1%), which passes the limit of 3% that was set beforehand, as do its trends."], "members": [{"member": "e⁻ + InH2Cl → InH2⁺ + Cl + 2 e⁻ (X = H)", "ωB97M-V": 10.88, "PBE0-D3(BJ)": 10.85, "r²SCAN-D4": 10.96, "B2GP-PLYP-D3(BJ)": 10.82, "CCSD(T)": 10.87}, {"member": "e⁻ + InMe2Cl → InMe2⁺ + Cl + 2 e⁻ (X = Me)", "ωB97M-V": 10.17, "PBE0-D3(BJ)": 10.09, "r²SCAN-D4": 10.19, "B2GP-PLYP-D3(BJ)": 10.08, "CCSD(T)": 10.17}, {"member": "e⁻ + InEt2Cl → InEt2⁺ + Cl + 2 e⁻ (X = Et)", "ωB97M-V": 10.07, "PBE0-D3(BJ)": 9.94, "r²SCAN-D4": 10.04, "B2GP-PLYP-D3(BJ)": 9.94, "CCSD(T)": 10.05}, {"member": "e⁻ + InF2Cl → InF2⁺ + Cl + 2 e⁻ (X = F)", "ωB97M-V": 12.61, "PBE0-D3(BJ)": 12.56, "r²SCAN-D4": 12.62, "B2GP-PLYP-D3(BJ)": 12.59, "CCSD(T)": 12.63}, {"member": "e⁻ + InClBr2 → InBr2⁺ + Cl + 2 e⁻ (X = Br)", "ωB97M-V": 11.46, "PBE0-D3(BJ)": 11.39, "r²SCAN-D4": 11.5, "B2GP-PLYP-D3(BJ)": 11.36, "CCSD(T)": 11.45}, {"member": "e⁻ + InClI2 → InI2⁺ + Cl + 2 e⁻ (X = I)", "ωB97M-V": 11.03, "PBE0-D3(BJ)": 10.94, "r²SCAN-D4": 11.04, "B2GP-PLYP-D3(BJ)": 10.86, "CCSD(T)": 10.98}, {"member": "e⁻ + InCl(NH2)2 → In(NH2)2⁺ + Cl + 2 e⁻ (X = NH2, amido)", "ωB97M-V": 10.72, "PBE0-D3(BJ)": 10.64, "r²SCAN-D4": 10.73, "B2GP-PLYP-D3(BJ)": 10.66, "CCSD(T)": 10.75}, {"member": "e⁻ + InCl(NMe2)2 → In(NMe2)2⁺ + Cl + 2 e⁻ (X = NMe2, dimethylamido)", "note": "The methods disagree on the spin of In(NMe2)2⁺: the triplet is lower in r²SCAN-D4, by up to 0.07 eV. The relaxed In(NMe2)2⁺ is taken as the singlet in every method.", "ωB97M-V": 10.46, "PBE0-D3(BJ)": 10.34, "r²SCAN-D4": 10.37, "B2GP-PLYP-D3(BJ)": 10.31}, {"member": "e⁻ + InCl(OH)2 → In(OH)2⁺ + Cl + 2 e⁻ (X = OH, hydroxo)", "ωB97M-V": 11.48, "PBE0-D3(BJ)": 11.41, "r²SCAN-D4": 11.48, "B2GP-PLYP-D3(BJ)": 11.42, "CCSD(T)": 11.49}], "agreement": {"margin": 0.05, "all methods": {"on_each_member's_sign": {"agree": 9, "disagree": 0}, "on_each_pair's_order": {"agree": 34, "disagree": 0, "too_close_to_tell": 2}}, "PBE0-D3(BJ) against ωB97M-V": {"on_each_member's_sign": {"agree": 9, "disagree": 0}, "on_each_pair's_order": {"agree": 35, "disagree": 0, "too_close_to_tell": 1}, "mean_difference": -0.08, "mean_absolute_difference_as_percent_of_the_mean_size": 0.7, "mean_absolute_difference_in_changes_between_members_as_percent_of_their_mean_size": 4.0}, "r²SCAN-D4 against ωB97M-V": {"on_each_member's_sign": {"agree": 9, "disagree": 0}, "on_each_pair's_order": {"agree": 35, "disagree": 0, "too_close_to_tell": 1}, "mean_difference": 0.00556, "mean_absolute_difference_as_percent_of_the_mean_size": 0.3, "mean_absolute_difference_in_changes_between_members_as_percent_of_their_mean_size": 5.7}, "B2GP-PLYP-D3(BJ) against ωB97M-V": {"on_each_member's_sign": {"agree": 9, "disagree": 0}, "on_each_pair's_order": {"agree": 34, "disagree": 0, "too_close_to_tell": 2}, "mean_difference": -0.0933, "mean_absolute_difference_as_percent_of_the_mean_size": 0.8, "mean_absolute_difference_in_changes_between_members_as_percent_of_their_mean_size": 6.4}, "CCSD(T) against ωB97M-V": {"on_each_member's_sign": {"agree": 8, "disagree": 0}, "on_each_pair's_order": {"agree": 27, "disagree": 0, "too_close_to_tell": 1}, "mean_difference": -0.00375, "mean_absolute_difference_as_percent_of_the_mean_size": 0.2, "mean_absolute_difference_in_changes_between_members_as_percent_of_their_mean_size": 3.1}}}, {"quantity": "the threshold at 0 K of dissociative attachment, with the electron on what remains, in eV", "methods_and_checks": ["A threshold is the least energy that an electron has to bring for the parts at rest, with no barrier or resonance calculated, and a negative one means that the step gives out energy. Single points in PySCF, in a triple-zeta basis with diffuse functions (quadruple zeta for CCSD(T)), on ωB97X-D3(BJ) structures, with a shared spin–orbit shift and, unless the value is vertical, zero-point energy. A member may never have been made. Each ion has the lowest form that any start reached. Other isomers weren't searched for, and may lie lower. Thresholds of attachment aren't checked against measurements."], "members": [{"member": "e⁻ + InH2Cl → InH2⁻ + Cl (X = H)", "ωB97M-V": 2.86, "PBE0-D3(BJ)": 2.83, "r²SCAN-D4": 2.86, "B2GP-PLYP-D3(BJ)": 2.85, "CCSD(T)": 2.78}, {"member": "e⁻ + InMe2Cl → InMe2⁻ + Cl (X = Me)", "ωB97M-V": 3.13, "PBE0-D3(BJ)": 3.12, "r²SCAN-D4": 3.13, "B2GP-PLYP-D3(BJ)": 3.06, "CCSD(T)": 3.0}, {"member": "e⁻ + InEt2Cl → InEt2⁻ + Cl (X = Et)", "ωB97M-V": 3.11, "PBE0-D3(BJ)": 3.11, "r²SCAN-D4": 3.11, "B2GP-PLYP-D3(BJ)": 3.06, "CCSD(T)": 3.0}, {"member": "e⁻ + InF2Cl → InF2⁻ + Cl (X = F)", "ωB97M-V": 0.45, "PBE0-D3(BJ)": 0.46, "r²SCAN-D4": 0.5, "B2GP-PLYP-D3(BJ)": 0.33, "CCSD(T)": 0.4}, {"member": "e⁻ + InClBr2 → InBr2⁻ + Cl (X = Br)", "ωB97M-V": 0.36, "PBE0-D3(BJ)": 0.35, "r²SCAN-D4": 0.38, "B2GP-PLYP-D3(BJ)": 0.23, "CCSD(T)": 0.28}, {"member": "e⁻ + InClI2 → InI2⁻ + Cl (X = I)", "ωB97M-V": 0.35, "PBE0-D3(BJ)": 0.34, "r²SCAN-D4": 0.38, "B2GP-PLYP-D3(BJ)": 0.26, "CCSD(T)": 0.29}, {"member": "e⁻ + InCl(NH2)2 → In(NH2)2⁻ + Cl (X = NH2, amido)", "ωB97M-V": 2.28, "PBE0-D3(BJ)": 2.29, "r²SCAN-D4": 2.25, "B2GP-PLYP-D3(BJ)": 2.18, "CCSD(T)": 2.18}, {"member": "e⁻ + InCl(NMe2)2 → In(NMe2)2⁻ + Cl (X = NMe2, dimethylamido)", "ωB97M-V": 2.03, "PBE0-D3(BJ)": 2.01, "r²SCAN-D4": 1.93, "B2GP-PLYP-D3(BJ)": 1.98}, {"member": "e⁻ + InCl(OH)2 → In(OH)2⁻ + Cl (X = OH, hydroxo)", "ωB97M-V": 1.39, "PBE0-D3(BJ)": 1.42, "r²SCAN-D4": 1.41, "B2GP-PLYP-D3(BJ)": 1.29, "CCSD(T)": 1.32}], "agreement": {"margin": 0.05, "all methods": {"on_each_member's_sign": {"agree": 9, "disagree": 0}, "on_each_pair's_order": {"agree": 34, "disagree": 0, "too_close_to_tell": 2}}, "PBE0-D3(BJ) against ωB97M-V": {"on_each_member's_sign": {"agree": 9, "disagree": 0}, "on_each_pair's_order": {"agree": 34, "disagree": 0, "too_close_to_tell": 2}, "mean_difference": -0.00333, "mean_absolute_difference_as_percent_of_the_mean_size": 0.8, "mean_absolute_difference_in_changes_between_members_as_percent_of_their_mean_size": 1.5}, "r²SCAN-D4 against ωB97M-V": {"on_each_member's_sign": {"agree": 9, "disagree": 0}, "on_each_pair's_order": {"agree": 34, "disagree": 0, "too_close_to_tell": 2}, "mean_difference": -0.00111, "mean_absolute_difference_as_percent_of_the_mean_size": 1.6, "mean_absolute_difference_in_changes_between_members_as_percent_of_their_mean_size": 3.3}, "B2GP-PLYP-D3(BJ) against ωB97M-V": {"on_each_member's_sign": {"agree": 9, "disagree": 0}, "on_each_pair's_order": {"agree": 34, "disagree": 0, "too_close_to_tell": 2}, "mean_difference": -0.08, "mean_absolute_difference_as_percent_of_the_mean_size": 4.5, "mean_absolute_difference_in_changes_between_members_as_percent_of_their_mean_size": 3.3}, "CCSD(T) against ωB97M-V": {"on_each_member's_sign": {"agree": 8, "disagree": 0}, "on_each_pair's_order": {"agree": 26, "disagree": 0, "too_close_to_tell": 2}, "mean_difference": -0.085, "mean_absolute_difference_as_percent_of_the_mean_size": 4.9, "mean_absolute_difference_in_changes_between_members_as_percent_of_their_mean_size": 2.2}}}]}